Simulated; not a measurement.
{"formula": "Sn4As3", "space_group": "R-3m", "property": "vacancy", "of": {"defect": "Sn vacancy", "site": ["Sn", "6c", 0, 0, 0.289], "charge": 0}, "method": {"name": "r²SCAN+rVV10 supercell, relaxed in a fixed cell", "program": "dft", "known_error": "In 25 pure metals the vacancy's energy was 0.3 eV from the measured one on average and up to 1.1 eV off; no alloy or metallic compound was checked, and of magnetic compounds only two oxides, whose O vacancies were 0.3 and 0.9 eV too high."}, "notes": ["It is in a supercell of 49 atoms that repeats every 10.8 Å.", "Its cell was run without spin, so no moment was looked for.", "In the compound the chemical potential of Sn is at most its element's, and wherever it is lower, the vacancy costs less by as much.", "An element's sites are numbered in the order in which the structure lists them.", "The values leave out spin–orbit coupling."], "structure": {"cell": {"a": 4.092, "c": 36.103}, "sites": [["Sn", "6c", 0, 0, 0.1357], ["Sn", "6c", 0, 0, 0.289], ["As", "3a", 0, 0, 0], ["As", "6c", 0, 0, 0.4297]], "relaxed_in": "r²SCAN+rVV10", "starting_structure": "a calculated one from the Materials Project"}, "values": {"formation_energy_with_its_atom_put_in_its_element_eV": 0.72, "the_same_with_no_atom_moved_eV": 0.94, "element_as": "grey Sn (space group Fd-3m)", "change_of_net_moment_muB": null}, "ground_state": {"method": "r²SCAN+rVV10", "program": "dft", "energy_above_hull_meV_per_atom": 0, "magnetic_order": "none"}, "notes_on_the_results": {"notes": ["Of the sites that DFT relaxed, the cheapest is Sn2.", "Relaxing moves the nearest atoms: 6 As by 0.01 Å outwards.", "A learned potential (PET-OMat) gave DFT its first guesses, and found no other low minimum by pushing the atoms around this vacancy. Also relaxed: Sn1, 0.36 eV higher (its largest move is Sn's 0.21 Å). That comparison is only on the relaxation's coarser k-points."]}, "run_times": {"this_property": ["The learned potential PET-OMat, relaxations of a supercell with a vacancy (48 atoms, 2 defect positions): 35 s on 16 vCPUs (AMD EPYC).", "r²SCAN+rVV10 relaxation in a fixed cell, 3 runs (18 k-points): from 55 s (49 atoms, 4 steps) to 77 s (48 atoms, 5 steps) on 16 vCPUs (AMD EPYC), summing to 3.3 min.", "r²SCAN+rVV10 single point, 4 runs: from 28 s (7 atoms, 980 k-points) to 3.8 min (48 atoms, 140 k-points) on 16 vCPUs (AMD EPYC), summing to 5.8 min.", "r²SCAN+rVV10 single point (7 atoms, 126 k-points): 18 s on 4 vCPUs (AMD EPYC).", "Together these used 2.6 vCPU-hours.", "Its runs, timed or not, include those on the perfect crystal, but not any shared ones behind its element's energy."]}}